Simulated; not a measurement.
{"material": "K(110) on Si-ended Mo₃Si(110) (A15 structure)", "family": "metal films on silicides and a germanide", "design": {"metal": "K(110)", "substrate": "Mo3Si(110):Si"}, "interface": "K(110) on Si-ended Mo₃Si(110) (A15 structure)", "metal_structure": "bcc", "model": "A clean film on a clean face, at 0 K. It is strained to a common cell with at least six of its atoms to a layer, and never to a smaller one or a multiple of that, even where the two lattices match, so it usually meets the face at many different sites. The work of adhesion is the work to part them, or twice the metal's surface energy if that is less. The contact angle follows from it by the Young–Dupré equation.", "method": "r²SCAN+rVV10 with PAW at 450 eV, in the DFT code. The learned potential PET-MAD searched for the face's reconstruction and the film's placing, and DFT relaxed the lowest that it found, with the ceramic's lower half held and the film's outer layers rigid. There is no dipole correction. Each material's crystal and surface energy, and an insulator's band edges, were calculated once beforehand, and aren't among this design's timed runs.", "check_against_measurements": {"summary": "No measurement of wetting was found for these crystals, so the values are unchecked. On insulating oxides and halides, the same method's changes were 0.73 J/m² off, against 0.84 for predicting none.", "properties": {}}, "warnings": ["This face's ending names its highest atoms, or an ionic crystal's highest cation, which needn't make up its whole outer plane."], "caution": "Some of these results are doubtful; see the notes after them.", "work_of_adhesion_J_per_m2": 0.26, "work_to_part_J_per_m2": 1.11, "work_to_part_before_sides_relax_J_per_m2": 1.21, "work_to_part_by_PET_MAD_J_per_m2": 0.98, "given_back_as_sides_relax_J_per_m2": {"film": 0.07, "ceramic": 0.03}, "contact_angle_degrees": 0, "metal_surface_energy_J_per_m2": 0.13, "ceramic_surface_energy_mean_of_both_faces_J_per_m2": 3.19, "first_layer_above_highest_ceramic_atom_angstrom": 2.38, "first_layer_to_nearest_ceramic_atom": {"K–Mo": {"least_angstrom": 3.33, "mean_angstrom": 3.41, "film_atoms": 7, "film_atoms_near_the_least": 7, "near_means_within_angstrom": 0.35}, "K–Si": {"least_angstrom": 3.19, "mean_angstrom": 3.32, "film_atoms": 7, "film_atoms_near_the_least": 7, "near_means_within_angstrom": 0.35}}, "in_the_top_angstrom_of_a_cell_of_the_bare_face": "2 Si and 2 Mo", "area_angstrom2": 134.4, "film_principal_strains": [0.0304, -0.0625], "angle_as_laid_between_film_shortest_in_plane_bond_and_face_shortest_repeat_degrees": 25.2, "k_mesh": [3, 2, 1], "crystals": ["Mo₃Si is indexed in Pm-3n, with a = 4.874 Å, as DFT relaxed it. It started from the Crystallography Open Database's entry 1539541, which PET-MAD relaxed first."], "structure_relaxed_by_PET_MAD": {"cell_angstrom": [[-6.893, 4.874, 0.0], [-6.893, -14.622, 0.0], [0.0, 0.0, 34.355]], "elements": ["Mo", "Mo", "Mo", "Mo", "Mo", "Mo", "Mo", "Mo", "Mo", "Mo", "Mo", "Mo", "Mo", "Mo", "Mo", "Mo", "Mo", "Mo", "Mo", "Mo", "Mo", "Mo", "Mo", "Mo", "Si", "Si", "Si", "Si", "Si", "Si", "Si", "Si", "Mo", "Mo", "Mo", "Mo", "Mo", "Mo", "Mo", "Mo", "Mo", "Mo", "Mo", "Mo", "Mo", "Mo", "Mo", "Mo", "Mo", "Mo", "Mo", "Mo", "Mo", "Mo", "Mo", "Mo", "Si", "Si", "Si", "Si", "Si", "Si", "Si", "Si", "Mo", "Mo", "Mo", "Mo", "Mo", "Mo", "Mo", "Mo", "Mo", "Mo", "Mo", "Mo", "Mo", "Mo", "Mo", "Mo", "Mo", "Mo", "Mo", "Mo", "Mo", "Mo", "Mo", "Mo", "Si", "Si", "Si", "Si", "Si", "Si", "Si", "Si", "K", "K", "K", "K", "K", "K", "K", "K", "K", "K", "K", "K", "K", "K", "K", "K", "K", "K", "K", "K", "K", "K", "K", "K", "K", "K", "K", "K"], "positions_angstrom": [[-9.692, -7.34, 5.5], [-9.692, -2.466, 5.5], [-9.692, -12.214, 5.5], [-2.799, -2.466, 5.5], [-7.54, -9.729, 5.501], [-7.54, -4.854, 5.501], [-0.647, 0.02, 5.501], [-7.54, 0.02, 5.501], [-12.064, -8.529, 6.388], [-5.171, -8.529, 6.388], [-5.171, 1.219, 6.388], [-5.171, -3.655, 6.388], [-12.062, -6.092, 6.397], [-5.169, -6.092, 6.397], [-12.062, -10.966, 6.397], [-5.169, -1.218, 6.397], [-7.81, -7.31, 6.957], [-7.81, -2.436, 6.957], [-7.81, -12.184, 6.957], [-7.81, 2.439, 6.957], [-9.422, -9.749, 6.958], [-9.422, -4.875, 6.958], [-2.529, -0.001, 6.958], [-2.529, -4.875, 6.958], [-6.9, -9.748, 8.002], [-6.9, -4.874, 8.002], [-0.007, 0.001, 8.002], [-6.9, 0.001, 8.002], [-10.332, -7.312, 8.001], [-10.332, -2.438, 8.001], [-10.332, -12.186, 8.001], [-3.439, -2.438, 8.001], [-6.081, -12.185, 8.815], [-6.081, -7.311, 8.815], [-6.081, 2.437, 8.815], [-6.081, -2.437, 8.815], [-11.152, -9.748, 8.815], [-11.152, -4.874, 8.815], [-4.259, -0.0, 8.815], [-4.259, -4.874, 8.815], [-8.616, -8.53, 9.665], [-8.616, -3.656, 9.665], [-1.723, 1.218, 9.665], [-1.723, -3.656, 9.665], [-8.616, -6.093, 9.665], [-8.616, -1.218, 9.665], [-8.616, -10.967, 9.665], [-1.723, -1.218, 9.665], [-11.23, -7.31, 10.566], [-4.337, -7.311, 10.566], [-4.339, 2.438, 10.568], [-4.335, -2.437, 10.567], [-12.895, -9.748, 10.567], [-6.004, -9.747, 10.568], [-6.001, 0.002, 10.568], [-6.003, -4.874, 10.566], [-10.335, -9.749, 11.424], [-10.335, -4.873, 11.423], [-3.446, 0.003, 11.423], [-3.444, -4.873, 11.422], [-6.894, -12.182, 11.418], [-6.895, -7.309, 11.422], [-6.894, 2.439, 11.427], [-6.894, -2.436, 11.418], [-9.417, -7.312, 12.265], [-9.414, -2.44, 12.26], [-9.416, -12.184, 12.258], [-2.513, -2.438, 12.263], [-7.823, -9.746, 12.257], [-7.821, -4.874, 12.258], [-0.933, -0.002, 12.25], [-7.822, 0.002, 12.255], [-12.059, -8.533, 13.102], [-5.167, -8.533, 13.106], [-5.174, 1.216, 13.117], [-5.168, -3.66, 13.105], [-12.064, -6.093, 13.106], [-5.171, -6.094, 13.107], [-12.068, -10.968, 13.113], [-5.169, -1.222, 13.105], [-7.643, -7.308, 14.008], [-7.635, -2.442, 14.002], [-7.637, -12.175, 13.998], [-7.64, 2.436, 14.051], [-9.591, -9.745, 14.036], [-9.584, -4.874, 14.035], [-2.678, -0.004, 14.034], [-2.673, -4.87, 14.033], [-7.013, -9.741, 14.672], [-7.01, -4.874, 14.675], [-0.115, 0.016, 14.648], [-7.001, -0.01, 14.663], [-10.27, -7.31, 14.68], [-10.256, -2.431, 14.674], [-10.244, -12.19, 14.673], [-3.362, -2.433, 14.663], [-8.129, -2.346, 17.358], [-11.579, -4.854, 16.894], [-14.904, -7.366, 17.362], [-18.433, -9.748, 16.882], [-11.537, 0.106, 16.844], [-8.199, -7.338, 17.383], [-11.702, -10.041, 16.9], [-6.009, -0.994, 21.307], [-8.852, -4.578, 21.255], [-11.771, -7.898, 21.079], [-14.932, -11.274, 20.8], [-10.824, -0.343, 21.322], [-13.77, -3.93, 21.315], [-17.0, -7.207, 21.281], [-8.436, -0.664, 25.106], [-11.39, -4.146, 25.106], [-14.344, -7.627, 25.106], [-17.298, -11.109, 25.106], [-13.36, 0.032, 25.106], [-9.421, -8.323, 25.106], [-12.375, -11.805, 25.106], [-5.974, -1.012, 28.855], [-8.928, -4.494, 28.855], [-11.882, -7.975, 28.855], [-14.837, -11.457, 28.855], [-10.898, -0.316, 28.855], [-13.852, -3.797, 28.855], [-16.806, -7.279, 28.855]]}, "structure_relaxed_by_DFT": {"cell_angstrom": [[-6.893, 4.874, 0.0], [-6.893, -14.622, 0.0], [0.0, 0.0, 34.355]], "elements": ["Mo", "Mo", "Mo", "Mo", "Mo", "Mo", "Mo", "Mo", "Mo", "Mo", "Mo", "Mo", "Mo", "Mo", "Mo", "Mo", "Mo", "Mo", "Mo", "Mo", "Mo", "Mo", "Mo", "Mo", "Si", "Si", "Si", "Si", "Si", "Si", "Si", "Si", "Mo", "Mo", "Mo", "Mo", "Mo", "Mo", "Mo", "Mo", "Mo", "Mo", "Mo", "Mo", "Mo", "Mo", "Mo", "Mo", "Mo", "Mo", "Mo", "Mo", "Mo", "Mo", "Mo", "Mo", "Si", "Si", "Si", "Si", "Si", "Si", "Si", "Si", "Mo", "Mo", "Mo", "Mo", "Mo", "Mo", "Mo", "Mo", "Mo", "Mo", "Mo", "Mo", "Mo", "Mo", "Mo", "Mo", "Mo", "Mo", "Mo", "Mo", "Mo", "Mo", "Mo", "Mo", "Si", "Si", "Si", "Si", "Si", "Si", "Si", "Si", "K", "K", "K", "K", "K", "K", "K", "K", "K", "K", "K", "K", "K", "K", "K", "K", "K", "K", "K", "K", "K", "K", "K", "K", "K", "K", "K", "K"], "positions_angstrom": [[-9.692, -7.34, 5.5], [-9.692, -2.466, 5.5], [-9.692, -12.214, 5.5], [-2.799, -2.466, 5.5], [-7.54, -9.729, 5.501], [-7.54, -4.854, 5.501], [-0.647, 0.02, 5.501], [-7.54, 0.02, 5.501], [-12.064, -8.529, 6.388], [-5.171, -8.529, 6.388], [-5.171, 1.219, 6.388], [-5.171, -3.655, 6.388], [-12.062, -6.092, 6.397], [-5.169, -6.092, 6.397], [-12.062, -10.966, 6.397], [-5.169, -1.218, 6.397], [-7.81, -7.31, 6.957], [-7.81, -2.436, 6.957], [-7.81, -12.184, 6.957], [-7.81, 2.439, 6.957], [-9.422, -9.749, 6.958], [-9.422, -4.875, 6.958], [-2.529, -0.001, 6.958], [-2.529, -4.875, 6.958], [-6.9, -9.748, 8.002], [-6.9, -4.874, 8.002], [-0.007, 0.001, 8.002], [-6.9, 0.001, 8.002], [-10.332, -7.312, 8.001], [-10.332, -2.438, 8.001], [-10.332, -12.186, 8.001], [-3.439, -2.438, 8.001], [-6.081, -12.185, 8.815], [-6.081, -7.311, 8.815], [-6.081, 2.437, 8.815], [-6.081, -2.437, 8.815], [-11.152, -9.748, 8.815], [-11.152, -4.874, 8.815], [-4.259, -0.0, 8.815], [-4.259, -4.874, 8.815], [-8.616, -8.53, 9.665], [-8.616, -3.656, 9.665], [-1.723, 1.218, 9.665], [-1.723, -3.656, 9.665], [-8.616, -6.093, 9.665], [-8.616, -1.218, 9.665], [-8.616, -10.967, 9.665], [-1.723, -1.218, 9.665], [-11.221, -7.311, 10.545], [-4.327, -7.31, 10.545], [-4.328, 2.437, 10.545], [-4.326, -2.437, 10.546], [-12.902, -9.75, 10.543], [-6.011, -9.748, 10.545], [-6.009, 0.001, 10.544], [-6.011, -4.874, 10.545], [-10.335, -9.748, 11.408], [-10.334, -4.872, 11.407], [-3.445, 0.0, 11.406], [-3.442, -4.87, 11.405], [-6.902, -12.185, 11.401], [-6.9, -7.311, 11.403], [-6.9, 2.436, 11.408], [-6.899, -2.437, 11.403], [-9.404, -7.31, 12.267], [-9.402, -2.436, 12.266], [-9.407, -12.184, 12.264], [-2.496, -2.436, 12.27], [-7.837, -9.746, 12.26], [-7.834, -4.874, 12.262], [-0.945, -0.004, 12.249], [-7.834, 0.004, 12.255], [-12.065, -8.531, 13.097], [-5.17, -8.53, 13.099], [-5.179, 1.219, 13.106], [-5.167, -3.657, 13.1], [-12.064, -6.089, 13.094], [-5.171, -6.09, 13.096], [-12.073, -10.967, 13.101], [-5.168, -1.216, 13.097], [-7.616, -7.31, 13.992], [-7.608, -2.441, 13.99], [-7.61, -12.179, 13.982], [-7.634, 2.438, 14.054], [-9.602, -9.746, 14.022], [-9.596, -4.874, 14.021], [-2.695, 0.005, 14.016], [-2.691, -4.872, 14.017], [-7.002, -9.743, 14.661], [-6.999, -4.874, 14.665], [-0.116, 0.016, 14.634], [-6.998, -0.008, 14.647], [-10.27, -7.315, 14.673], [-10.262, -2.434, 14.671], [-10.256, -12.187, 14.668], [-3.354, -2.432, 14.651], [-8.109, -2.291, 17.314], [-11.525, -4.833, 16.868], [-14.891, -7.331, 17.292], [-18.391, -9.731, 16.86], [-11.482, 0.138, 16.846], [-8.136, -7.296, 17.312], [-11.634, -9.962, 16.869], [-5.962, -1.011, 21.302], [-8.866, -4.55, 21.242], [-11.834, -7.962, 21.144], [-14.907, -11.446, 20.556], [-10.905, -0.379, 21.259], [-13.772, -3.911, 21.268], [-16.894, -7.244, 21.281], [-8.434, -0.665, 25.103], [-11.388, -4.146, 25.103], [-14.343, -7.628, 25.103], [-17.297, -11.109, 25.103], [-13.358, 0.032, 25.103], [-9.419, -8.324, 25.103], [-12.373, -11.805, 25.103], [-5.973, -1.013, 28.852], [-8.927, -4.494, 28.852], [-11.881, -7.976, 28.852], [-14.835, -11.457, 28.852], [-10.896, -0.316, 28.852], [-13.85, -3.798, 28.852], [-16.804, -7.279, 28.852]]}, "work_of_adhesion_is_capped": "The calculated work to part is larger than the metal's own work of cohesion, so the work of adhesion is the latter. The work to part is the interface's, and a margin of under about 0.1 J/m² doesn't settle which would break first.", "notes_on_the_results": {"warnings": ["The first layer's atoms have moved sideways against one another by 1.5 Å in rms, so that layer has turned or rearranged under the rest of the film, and the results are for that structure. In PET-MAD this placing takes 0.98 J/m² to part, against a median of 0.96 for all 16.", "Relaxed from where they part, the two sides would give 1.17 J/m². The work to part is less, since a side lies lower when it's relaxed as it was first made."]}, "run_times": ["search of a film's placings with PET-MAD (124 atoms): 99 s on 16 vCPUs (AMD EPYC).", "r²SCAN+rVV10 relaxation of a slab, 5 runs (28 to 124 atoms): 18 to 391 s each on 16 vCPUs (AMD EPYC, Intel Xeon)."]}